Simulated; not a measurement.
{"formula": "Na3PaGe2Se6", "space_group": "C2/m", "property": "spin–orbit splittings at the band edges", "method": {"name": "r²SCAN with spin–orbit coupling", "program": "dft", "known_error": "In our tests on 11 semiconductors with no atom heavier than tellurium, r²SCAN's split-off energies were typically 5% under the measured ones (in Carrier and Wei, arXiv:cond-mat/0403409), while its gaps are usually too narrow, and its spin splittings have had only one test against measurement (Sakano et al., arXiv:1205.3005)."}, "notes": ["The bands, and so the gap, were made self-consistent with spin–orbit coupling, with no atom moved.", "The crystal has an inversion, which with time reversal keeps every level twofold, so no band's spins are split.", "Coordinates of k are in the reciprocal axes of the conventional cell.", "The remaining notes are on the crystal's structure and ground state.", "Few compounds of Pa have been made, so a missing competing phase is likelier than usual.", "The gap in r²SCAN+rVV10 is typically 20 to 30% too narrow, by our tests.", "With spin–orbit coupling a gap in r²SCAN+rVV10 is usually too narrow, so it needn't be nearer the real one than the gap without."], "values": {"r²SCAN_gap_without_the_coupling_eV": 1.28, "r²SCAN_gap_with_the_coupling_eV": 1.1, "valence_top_at": "zone-boundary point k = (0, 1, 0)", "conduction_bottom_at": "near k = (0.33, 1, 0)", "valence_spin_splitting_meV": 0, "valence_spin_splitting_coefficient_α_eV_Å": 0, "conduction_spin_splitting_meV": 0, "conduction_spin_splitting_coefficient_α_eV_Å": 0}, "structure": {"cell": {"a": 7.096, "b": 12.29, "c": 7.128, "beta": 109.34}, "sites": [["Na", "2a", 0, 0, 0], ["Na", "4g", 0, 0.3286, 0], ["Pa", "2d", 0, 0.5, 0.5], ["Ge", "4h", 0, 0.1653, 0.5], ["Se", "4i", 0.2472, 0, 0.7259], ["Se", "8j", 0.2392, 0.3362, 0.7259]], "relaxed_in": "r²SCAN+rVV10", "starting_structure": "a calculated one from the Alexandria database"}, "ground_state": {"method": "r²SCAN+rVV10", "program": "dft", "energy_above_hull_meV_per_atom": 19, "magnetic_order": "none"}, "notes_on_the_results": {"notes": ["Without the coupling, the conduction edge at the zone-boundary point k = (0, 1, 0.5) has three levels within 240 meV. With it, the second pair of levels there lies 280 meV higher than the first, and the third 390 meV higher. The closest fit to one threefold level has a split-off energy of 290 meV. That doesn't count as a value, since they may be unrelated f levels of Pa.", "Without the coupling, the valence edge isn't a threefold level that lies clear of the other bands, so it gets no split-off energy."]}, "run_times": {"this_property": ["r²SCAN single point, 2 runs (12 atoms): 12 s (32 k-points) and 20 s (135 k-points) on 4 vCPUs.", "r²SCAN single point with band energies, 2 runs (12 atoms, 32 k-points): 8 s (bands at 79 k-points) and 11 s (bands at 67 k-points) on 16 vCPUs (AMD EPYC).", "r²SCAN+SOC single point with band energies (12 atoms, 32 k-points, with a search for the band edges over many further k-points): 26 s on 16 vCPUs (Intel Xeon).", "Together these used 14 vCPU-minutes."]}}